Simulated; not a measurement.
{"formula": "LuBi2O4Cl", "space_group": "P4/mmm", "property": "phonon spectrum", "method": {"name": "harmonic phonons by finite displacements in r²SCAN", "program": "The DFT code for the forces and phonopy 4.13 for the interpolation, with our own scripts for the force constants and sums", "known_error": "In our tests of r²SCAN on insulators without moments, the highest optical frequency at Γ, without any longitudinal shift, was typically 1.3% from the measured one (91 crystals) and the entropy at 298 K 1.2% (62), with nine in ten within about 6 and 4%, but one soft polar mode was 30% too low."}, "notes": ["The force constants are from frozen waves at 7 distinct wavevectors, on a superlattice that is at least 10 Å across.", "The LO–TO splitting is from Born charges and ε∞ found by perturbation theory with r²SCAN.", "The optical frequencies at Γ are without the shift of the longitudinal modes.", "The sums over the modes are given whether or not the crystal survives to each temperature, and leave out anharmonicity and thermal expansion.", "An instability between the calculated wavevectors could be missed, as could a weak one to a uniform strain.", "The Debye temperature is that of a Debye spectrum with the same mean frequency, and can lie far from the usual one, which rests on the sound waves.", "The dispersion's lines are in the reciprocal axes of the conventional cell, and run from Γ up to the wave that doubles the primitive cell. A point with * is interpolated, which is least sure for the lowest branches, and can make a real mode imaginary. At ζ = 0 the longitudinal modes have their shift for that direction.", "The vibrations are calculated without spin–orbit coupling, which can shift them with such heavy atoms.", "The remaining notes are on the crystal's structure and ground state.", "The gap in r²SCAN is typically 20 to 30% too narrow, by our tests.", "With spin–orbit coupling a gap in r²SCAN is usually too narrow, so it needn't be nearer the real one than the gap without."], "values": {"has_imaginary_modes": false, "highest_frequency_cm-1": 604, "optical_frequencies_at_gamma_cm-1": [58, 58, 99, 99, 105, 105, 105, 129, 195, 272, 272, 280, 280, 312, 430, 448, 479, 479, 482, 482, 559], "highest_longitudinal_frequency_at_gamma_cm-1": 560, "frequencies_at_zone_boundary_cm-1": {"Z": [22, 22, 42, 54, 54, 99, 99, 103, 103, 111, 172, 192, 272, 272, 281, 281, 312, 448, 478, 478, 482, 482, 532, 559], "X": [71, 73, 74, 93, 97, 100, 107, 113, 133, 149, 162, 164, 250, 374, 380, 394, 406, 410, 416, 444, 466, 503, 507, 536], "R": [72, 72, 79, 88, 97, 101, 106, 113, 132, 140, 162, 167, 252, 374, 382, 395, 406, 411, 416, 444, 465, 506, 507, 533], "M": [96, 96, 106, 115, 115, 131, 133, 133, 136, 136, 153, 177, 177, 229, 252, 274, 290, 290, 409, 409, 479, 549, 571, 604], "A": [97, 97, 107, 116, 122, 123, 128, 128, 140, 140, 153, 177, 177, 229, 252, 274, 291, 291, 408, 408, 481, 547, 581, 596]}, "dispersion_cm-1": {"(ζ, 0, 0)": {"ζ = 0": [0, 0, 0, 58, 58, 99, 104, 105, 105, 124, 129, 195, 272, 280, 280, 312, 420, 430, 448, 479, 479, 481, 559, 560], "ζ = 1/8*": [18, 32, 48, 62, 72, 100, 104, 105, 109, 127, 132, 183, 283, 289, 292, 317, 422, 423, 443, 475, 479, 484, 551, 561], "ζ = 1/4*": [41, 57, 69, 83, 94, 100, 105, 105, 117, 135, 145, 167, 277, 313, 323, 344, 411, 426, 438, 464, 471, 495, 536, 553], "ζ = 3/8*": [63, 70, 71, 92, 98, 102, 106, 110, 130, 143, 159, 161, 259, 352, 365, 368, 401, 420, 442, 453, 456, 501, 519, 542], "ζ = 1/2": [71, 73, 74, 93, 97, 100, 107, 113, 133, 149, 162, 164, 250, 374, 380, 394, 406, 410, 416, 444, 466, 503, 507, 536]}, "(ζ, ζ, 0)": {"ζ = 0": [0, 0, 0, 58, 58, 99, 104, 105, 105, 124, 129, 195, 272, 280, 280, 312, 420, 430, 448, 479, 479, 481, 559, 560], "ζ = 1/8*": [27, 33, 72, 73, 76, 101, 105, 105, 118, 130, 133, 177, 262, 266, 307, 334, 420, 434, 436, 464, 474, 497, 546, 566], "ζ = 1/4*": [60, 63, 92, 96, 98, 108, 112, 116, 133, 146, 152, 160, 234, 256, 281, 343, 390, 409, 441, 449, 452, 530, 538, 579], "ζ = 3/8*": [88, 90, 96, 103, 113, 120, 125, 127, 133, 147, 168, 171, 206, 238, 256, 309, 314, 328, 422, 428, 469, 541, 565, 595], "ζ = 1/2": [96, 96, 106, 115, 115, 131, 133, 133, 136, 136, 153, 177, 177, 229, 252, 274, 290, 290, 409, 409, 479, 549, 571, 604]}, "(0, 0, ζ)": {"ζ = 0": [0, 0, 0, 58, 58, 99, 99, 105, 105, 129, 162, 195, 272, 272, 280, 280, 312, 448, 479, 479, 481, 481, 531, 559], "ζ = 1/8*": [8, 8, 15, 57, 57, 99, 99, 104, 104, 126, 164, 194, 272, 272, 280, 280, 312, 448, 479, 479, 482, 482, 531, 559], "ζ = 1/4*": [15, 15, 28, 56, 56, 99, 99, 104, 104, 120, 168, 194, 272, 272, 280, 280, 312, 448, 479, 479, 482, 482, 531, 559], "ζ = 3/8*": [20, 20, 39, 54, 54, 99, 99, 104, 104, 114, 171, 193, 272, 272, 281, 281, 312, 448, 478, 478, 482, 482, 531, 559], "ζ = 1/2": [22, 22, 42, 54, 54, 99, 99, 103, 103, 111, 172, 192, 272, 272, 281, 281, 312, 448, 478, 478, 482, 482, 532, 559]}}, "density_of_states": {"bin_width_cm-1": 40, "percent_of_modes": [1, 8, 23, 13, 5, 1, 6, 6, 5, 3, 8, 8, 2, 7, 3, 0]}, "mean_frequency_cm-1": 260, "mean_frequency_by_element_cm-1": {"Lu": 120, "Bi": 117, "O": 402, "Cl": 120}, "debye_temperature_of_the_mean_frequency_K": 499, "widest_gap_cm-1": 0, "zero_point_energy_meV_per_atom": 48.4, "vibrational_free_energy_meV_per_atom": {"50 K": 48, "100 K": 45, "200 K": 30, "298 K": 5, "600 K": -108, "1000 K": -315}, "vibrational_entropy_J_per_K_mol_atoms": {"50 K": 3.1, "100 K": 9.2, "200 K": 19.6, "298 K": 27.5, "600 K": 43.4, "1000 K": 55.8}, "isochoric_heat_capacity_J_per_K_mol_atoms": {"50 K": 6.0, "100 K": 11.8, "200 K": 18.2, "298 K": 21.2, "600 K": 23.9, "1000 K": 24.5}, "isochoric_specific_heat_at_298_K_J_per_g_K": 0.245, "mean_on_site_force_constant_N_per_m": {"Lu": 180, "Bi": 230, "O": 164, "Cl": 32}, "rms_displacement_along_one_axis_at_298_K_Å": {"Lu": 0.076, "Bi": 0.074, "O": 0.084, "Cl": 0.128}, "rms_displacement_along_one_axis_at_0_K_Å": {"Lu": 0.031, "Bi": 0.029, "O": 0.055, "Cl": 0.064}, "rms_displacement_by_axis_at_298_K_Å": {"Lu": {"c": 0.087, "perpendicular to c": 0.071}, "Bi": {"c": 0.076, "perpendicular to c": 0.073}, "O": {"c": 0.094, "perpendicular to c": 0.079}, "Cl": {"c": 0.136, "perpendicular to c": 0.124}}}, "structure": {"cell": {"a": 3.83, "c": 8.951}, "sites": [["Lu", "1a", 0, 0, 0], ["Bi", "2h", 0.5, 0.5, 0.2757], ["O", "4i", 0, 0.5, 0.1503], ["Cl", "1b", 0, 0, 0.5]], "relaxed_in": "r²SCAN", "starting_structure": "a measured one from the Crystallography Open Database"}, "ground_state": {"method": "r²SCAN", "program": "dft", "energy_above_hull_meV_per_atom": 0, "magnetic_order": "none"}, "notes_on_the_results": {"notes": ["The zone's boundary is listed only where a wave doubles the cell. The softest mode there has 66% of its kinetic energy on Bi and 26% on Lu, and moves the atoms mostly perpendicular to c.", "The spectrum has no gap wider than 6 cm⁻¹."]}, "run_times": {"this_property": ["r²SCAN single point, 9 runs (8 atoms, 256 k-points): 13 to 37 s each on 4 vCPUs, summing to 3.4 min.", "r²SCAN single point, 24 runs: from 10 s (16 atoms, 128 k-points) to 69 s (32 atoms, 64 k-points) on 16 vCPUs, summing to 12 min.", "r²SCAN DFPT permittivity and Born charges with their ground state (8 atoms, 100 k-points, further k-points of its own for the field's response): 31 s on 4 vCPUs (Intel Xeon 6975P-C).", "phonopy, phonon spectrum and thermal properties from given force constants (8 atoms): 2 s on 4 vCPUs (AMD EPYC).", "phonopy, phonon density of states from given force constants (8 atoms): 2 s on 4 vCPUs (AMD EPYC).", "phonopy, phonon dispersion from given force constants (8 atoms): 1 s on 4 vCPUs (AMD EPYC).", "Together these used 3.4 vCPU-hours."]}}